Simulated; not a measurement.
{"formula": "BaAgFeF7", "space_group": "Cc", "property": "magnetic ordering temperature, exchange couplings and magnons", "method": {"name": "r²SCAN+U (U = 2.5 eV on Fe) fit to collinear orders' energies, with a classical Monte Carlo", "program": "The DFT code and UppASD 6.0.2", "known_error": "On oxides and fluorides with a U it was mostly too low, and came within a quarter of the measured ordering temperature for 7 of 9 in our first test but only 1 of 11 in a second, where it gave 0.1 to 2 times the measured one, and it was far too high for a ferromagnetic iodide."}, "notes": ["The couplings are from the energies of collinear orders, with the relaxed crystal held. 13 runs were made, in cells of up to 40 atoms. The k-meshes have 18 to 36 points.", "The magnons are from linear spin-wave theory without anisotropy.", "The Curie–Weiss temperature is much rougher than an ordering temperature, and can have the wrong sign where couplings compete.", "A coupling's neighbours are the number of such pairs that an atom of its first site has, on average.", "With a U the couplings and magnons may still be too strong. Classical spins order too low, which can hide that in the temperature.", "The remaining notes are on the crystal's structure and ground state.", "r²SCAN+U can choose the wrong magnetic order, or give one to a crystal that really has none."], "caution": "The crystal's structure or ground state is in some doubt; see the notes after the results.", "structure": {"cell": {"a": 10.992, "b": 10.439, "c": 5.731, "beta": 118.89}, "sites": [["Ag", "4a", 0, 0.088, 0], ["Ba", "4a", 0.1843, 0.3223, 0.6412], ["Fe", "4a", 0.3755, 0.1122, 0.2652], ["F", "4a", 0.0559, 0.4578, 0.9044], ["F", "4a", 0.0804, 0.0882, 0.4799], ["F", "4a", 0.188, 0.188, 0.0879], ["F", "4a", 0.316, 0.0087, 0.9438], ["F", "4a", 0.3187, 0.4859, 0.4728], ["F", "4a", 0.4248, 0.2284, 0.5658], ["F", "4a", 0.4237, 0.2432, 0.0918]], "relaxed_in": "r²SCAN+U (U = 2.5 eV on Fe)", "starting_structure": "a calculated one from the Open Quantum Materials Database"}, "values": {"neel_temperature_K": 61, "mean_field_temperature_K": 171, "curie_weiss_temperature_K": -173, "model_keeps_the_order": true, "magnon_bandwidth_meV": 24, "fastest_magnon_speed_km_per_s": 7.3, "slowest_magnon_speed_km_per_s": 4.5, "mean_spins_with_what_they_induce_μB": {"Ag": 1.0, "Fe": 5.0}, "chief_couplings": [{"pair": "Ag–Ag", "distance_Å": 3.4, "neighbours": 2, "spins": "opposed", "J_meV": 0.07}, {"pair": "Ag–Fe", "distance_Å": 3.42, "neighbours": 1, "spins": "opposed", "J_meV": -4.3}, {"pair": "Ag–Fe", "distance_Å": 3.65, "neighbours": 1, "spins": "opposed", "J_meV": -8.6}, {"pair": "Ag–Fe", "distance_Å": 4.81, "neighbours": 1, "spins": "parallel", "J_meV": -0.9}, {"pair": "Ag–Fe", "distance_Å": 5.35, "neighbours": 1, "spins": "parallel", "J_meV": 0.07}, {"pair": "Ag–Fe", "distance_Å": 5.56, "neighbours": 1, "spins": "parallel", "J_meV": -0.05}, {"pair": "Fe–Fe", "distance_Å": 3.7, "neighbours": 2, "spins": "opposed", "J_meV": -20.5}]}, "ground_state": {"method": "r²SCAN+U", "program": "dft", "energy_above_hull_meV_per_atom": 24, "magnetic_order": "antiferromagnetic"}, "notes_on_the_results": {"notes": ["They are fitted to E = −Σ J e·e over pairs of unit vectors, so a positive J favours parallel spins. There are 7 couplings, out to 5.6 Å, which take in those of longer bonds. The fit misses the energies by 0.01 meV per spin, where those energies span 33 meV per spin. Divalent silver is like divalent copper, for which KCuF₃ came out over four times too warm, and it has hardly been tested here.", "All of one atom's couplings add up to: Ag +11.9, Fe +53.1 meV. In such a sum each counts as positive where it favours this order. In the model, parallel spins lie 33 meV per spin above this order, with the structure held.", "In the model this order is stable against every small turn, so no spiral, canting or other order lies lower.", "With the same couplings, quantum spins that all had one S would have mean-field and Curie–Weiss temperatures (S + 1)/S times as large as these classical ones. But the model's moments differ in size, and if the real spins do too, no such factor holds.", "The remaining notes are on the crystal's structure and ground state.", "The crystal's relaxation moved far from the starting structure.", "The crystal has moments on Ag, which has no U, and in our tests on such compounds the gap in r²SCAN+U was typically a third of HSE06's."]}, "run_times": {"this_property": ["r²SCAN+U single point, 11 runs (spin-polarised): from 13 s (20 atoms, 36 k-points) to 29 s (40 atoms, 18 k-points) on 16 vCPUs (AMD EPYC), summing to 4.3 min.", "r²SCAN+U single point, 2 runs (20 atoms, 36 k-points, spin-polarised): 40 s each on 4 vCPUs (AMD EPYC).", "UppASD, classical Heisenberg Monte Carlo temperature scan with the model's ground state and spin waves (8 spins and 28 couplings per cell, supercells of some thousands of spins): 28 s on 16 vCPUs (AMD EPYC).", "Together these used 82 vCPU-minutes."]}}